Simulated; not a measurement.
{"formula": "SrMgSn2Se4", "space_group": "P2/m", "property": "band gap", "method": {"name": "HSE06, without phonons or spin–orbit coupling, but for the values that name the coupling", "program": "dft", "known_error": "In our tests on 27 semiconductors to which it gave under 1 eV, HSE06 missed the measured gap by 0.2 eV on average."}, "notes": ["The change that spin–orbit coupling makes to the gap is from HSE06 made self-consistent with it.", "Coordinates of k are in the reciprocal axes of the conventional cell."], "structure": {"cell": {"a": 7.307, "b": 4.207, "c": 7.332, "beta": 109.23}, "sites": [["Sr", "1a", 0, 0, 0], ["Mg", "1e", 0.5, 0.5, 0], ["Sn", "1f", 0, 0.5, 0.5], ["Sn", "1g", 0.5, 0, 0.5], ["Se", "2m", 0.2714, 0, 0.7658], ["Se", "2n", 0.2652, 0.5, 0.2439]], "relaxed_in": "r²SCAN+rVV10", "starting_structure": "a calculated one from the Alexandria database"}, "values": {"band_gap_eV": 0.8, "gap_type": "direct", "valence_top_at": "zone-boundary point k = (0, 0, 0.5)", "conduction_bottom_at": "zone-boundary point k = (0, 0, 0.5)", "least_direct_gap_eV": 0.8, "band_gap_with_spin_orbit_eV": 0.76, "least_direct_gap_with_spin_orbit_eV": 0.76}, "ground_state": {"method": "r²SCAN+rVV10", "program": "dft", "energy_above_hull_meV_per_atom": 119, "band_gap_eV": 0.57, "band_gap_with_spin_orbit_eV": 0.54, "magnetic_order": "none"}, "run_times": {"this_property": ["HSE06 single point with band energies (8 atoms, 80 k-points, bands at 3 k-points): 22 s on 16 vCPUs (AMD EPYC).", "HSE06 single point (8 atoms, 16 k-points): 10 s on 16 vCPUs (AMD EPYC).", "HSE06+SOC single point (8 atoms, 16 k-points): 50 s on 16 vCPUs (AMD EPYC).", "Together these used 22 vCPU-minutes."]}}